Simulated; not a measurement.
{"formula": "SrMgNiZn2", "space_group": "Imm2", "property": "Bader charges", "method": {"name": "r²SCAN, with Bader's analysis of the density", "program": "our DFT code", "known_error": "In our tests on over 100 crystals, our DFT code's and VASP's mean charges of an element differed by 0.01 e in the median, and by about 0.3 e at most, in perchlorates, where our DFT code's match a calculation with all the electrons."}, "notes": ["Sites are numbered by element in the order of the structure's list, and are given only where an element's atoms differ by 0.05 e or more.", "A Bader charge is not an oxidation state: in a salt it's usually smaller, and in an alloy it also counts how the atoms share the space.", "Our own script averages the atoms' charges, and gives any maximum of the density on a bond between two like atoms of a non-metal or metalloid to those atoms.", "Electrons between the atoms, as in an electride, count as an atom's unless the density has a maximum there."], "structure": {"cell": {"a": 4.245, "b": 4.238, "c": 11.28}, "sites": [["Sr", "2a", 0, 0, 0], ["Mg", "2b", 0, 0.5, 0.2393], ["Ni", "2a", 0, 0, 0.6091], ["Zn", "2a", 0, 0, 0.3947], ["Zn", "2b", 0, 0.5, 0.7318]], "relaxed_in": "r²SCAN", "starting_structure": "a calculated one from the Alexandria database"}, "values": {"mean_charges_e": {"Sr": 1.33, "Mg": 1.38, "Ni": -1.26, "Zn": -0.73}, "charges_of_unlike_sites_e": {"Zn1": -0.92, "Zn2": -0.53}, "mean_basin_volumes_Å3": {"Sr": 19.3, "Mg": 8.1, "Ni": 24.7, "Zn": 24.7}}, "ground_state": {"method": "r²SCAN", "program": "our DFT code", "energy_above_hull_meV_per_atom": 106, "magnetic_order": "none"}, "run_times": {"this_property": ["Our DFT code, r²SCAN single point with Bader charges (5 atoms, 864 k-points): 55 s on 4 vCPUs (Intel Xeon)."]}}